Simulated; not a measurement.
{"material": "Hf0.25Zr0.75O2 with Ca on 3.12% of the cation sites and compensating vacancies on 1.56% of the O sites, stress-free", "series": ["Fluorite oxides with 1 Ca on cation sites and 1 anion vacancy, in a cell of 32 formula units, stress-free: the host changes", "Hf0.25Zr0.75O2 with 1 X on cation sites and 1 anion vacancy, in a cell of 32 formula units, stress-free: the element X changes", "Hf0.25Zr0.75O2 with n Ca on cation sites and n anion vacancies, in a cell of 32 formula units, stress-free: the number n changes"], "method": "Plane-wave PAW DFT in our DFT code, with static nuclei, in a neutral periodic cell of 32 formula units, Zr24Hf7CaO63. Structures were searched with the learned potential PET-MAD, which also proposed the steps, and relaxed on r²SCAN+rVV10's forces at the k-point (¼, ¼, ¼). Values in r²SCAN, PBEsol and LDA are each relaxed again in that functional, on its own lattice, and HSE06's are single points on the r²SCAN+rVV10 structures. Energies, gaps and charges are taken on four k-points that include Γ, after a search for lower electronic states, which also tries spin in the main method, and in the others if the gap is narrow. A gap is between the last filled and the first empty level there, a defect's included. The smooth cutoff is centred at 570 eV, or 510 eV in HSE06. The cell's edges are free and its angles held, but for the monoclinic phase's own. The polar phase's long axis is a, its polar and spacer layers alternate along b, and its polar axis is c. Space groups are those of the pure oxides. Each phase was tested for a plateau by relaxing its atoms further, towards 0.001 eV/Å, and then its cell if they moved, and any fall of over 0.5 meV per formula unit was kept. The cations are in one fixed quasi-random arrangement. Coordinations are Hoppe's effective ones, with their weighted bond lengths. PET-MAD tried each compensating vacancy or guest anion on each site in turn, separately in each stress-free phase. The search for the tetragonal phase leans against forms in which Hf and Zr lose their eighth bond, and of two searches for a sevenfold phase, one that keeps it whole is preferred to one that half collapses. Two cells' levels are lined up by the mean electrostatic potential at their O atoms. There is no vibrational, surface or interface energy.", "known_errors": ["The checks against measurements give mean differences, for r²SCAN+rVV10 unless another method is named. Our marks were set beforehand. A value's is in brackets, and changes between compositions or stresses have to be within 50% of their size, with 80% going the right way.", "The polar phase's lattice constants, against measured ones of HfO2 with Ce, Y or Zr and of ZrO2: 0.6% off on 16 values (mark 1%). This met our marks.", "The HSE06 gap, against a film of Hf0.5Zr0.5O2: 6% too high on 1 value (mark 10%). This met our marks.", "The tetragonal phase's energy over the monoclinic's at 0 K, against the heats of that change in hot HfO2 and ZrO2: 28% too high on 2 values (mark 30%); the change is 98% off. This missed our marks.", "Whether the dopants with which one lab found a high remanent polarisation (Y, La, Sr, Ba, Nd, Sm and Er) favour polar over monoclinic HfO2, at 6.25%, more than those with a low one (Al, Ga, In, Mg, Co and Ni): 42 of 42 pairs go the right way. This met our marks. The order within either group wasn't tested.", "Which way HfO2's phases move with more Y, Sr, Ba, Mg or Ce, against experiment: 5 of 6 go the right way. This met our marks. The wrong one is Mg's.", "Other dopants weren't checked, nor the effects of vacancies or strain.", "VASP's r²SCAN+rVV10 differs by 6% on 23 energies (of 36 meV per formula unit on average).", "In undoped crystals, on 33 energies (of 47 meV per formula unit on average), the differences from the RPA are 6% for r²SCAN+rVV10, 33% for r²SCAN, 13% for PBEsol, 35% for LDA and 50% for HSE06.", "A doped cell's stress-free phases are searched twice, the second time harder. So a lower form may remain.", "Another quasi-random arrangement of the dopants changed 84 energies between phases by 24% on average, and 28 meV per formula unit at most."], "energy_over_the_polar_phase_meV_per_formula_unit": {"monoclinic (P2₁/c)": {"r²SCAN+rVV10": -30.5, "r²SCAN": -46.7, "PBEsol": -48.1, "LDA": -35.3, "HSE06": -59.3, "methods_agree_on_the_sign": "yes"}, "antipolar orthorhombic (Pbca)": {"r²SCAN+rVV10": -13.6, "r²SCAN": -10.3, "PBEsol": -11.0, "LDA": -12.5, "HSE06": -7.9, "methods_agree_on_the_sign": "yes"}, "tetragonal (P4₂/nmc)": {"r²SCAN+rVV10": 24.0, "r²SCAN": 28.4, "PBEsol": 22.9, "LDA": 7.2, "HSE06": 27.9, "methods_agree_on_the_sign": "yes"}}, "lowest_of_these": {"r²SCAN+rVV10": "monoclinic", "r²SCAN": "monoclinic", "PBEsol": "monoclinic", "LDA": "monoclinic", "HSE06": "monoclinic"}, "changes": {"from": "Hf0.25Zr0.75O2, stress-free", "the monoclinic (P2₁/c) phase's energy over the polar phase's, in meV per formula unit": {"r²SCAN+rVV10": 5.9, "r²SCAN": 6.2, "PBEsol": 6.4, "LDA": 6.4, "HSE06": 4.6, "methods_agree_on_the_sign": "yes"}, "the antipolar orthorhombic (Pbca) phase's energy over the polar phase's, in meV per formula unit": {"r²SCAN+rVV10": 1.7, "r²SCAN": 1.2, "PBEsol": 1.6, "LDA": 2.0, "HSE06": 1.1, "methods_agree_on_the_sign": "too close to tell"}, "the tetragonal (P4₂/nmc) phase's energy over the polar phase's, in meV per formula unit": {"r²SCAN+rVV10": -16.3, "r²SCAN": -14.9, "PBEsol": -15.3, "LDA": -17.4, "HSE06": -14.9, "methods_agree_on_the_sign": "yes"}, "the polar phase's gap, in eV": {"r²SCAN+rVV10": -0.59, "r²SCAN": -0.51, "PBEsol": -0.45, "LDA": -0.5, "HSE06": -0.58, "methods_agree_on_the_sign": "yes"}, "the polar phase's last filled and first empty levels, in eV": {"HSE06": [0.01, -0.57]}}, "phases": {"polar orthorhombic (Pca2₁)": {"search": "PET-MAD relaxed 91 starts, of which 91 kept this phase, and r²SCAN+rVV10 refined 8.", "r²SCAN+rVV10": {"a_b_c_A": [5.264, 5.055, 5.093], "volume_per_cation_site_A3": 33.88, "by_element": {"Ca": {"coordination": 5.9, "bond_A": 2.3, "bader_charge_e": 1.58}, "Zr": {"coordination": 6.6, "bond_A": 2.142, "bader_charge_e": 2.69}, "Hf": {"coordination": 6.8, "bond_A": 2.133, "bader_charge_e": 2.73}, "O": {"coordination": 3.4, "bond_A": 2.141, "bader_charge_e": -1.35}}, "mean_anion_shifts_from_fluorite_A": {"tetragonal_along_a": 0.345, "polar_along_c": 0.275, "antipolar_along_c": 0.27}, "rms_shift_from_the_pure_phase_A": 0.09}, "r²SCAN": {"a_b_c_A": [5.28, 5.066, 5.108]}, "PBEsol": {"a_b_c_A": [5.253, 5.047, 5.084]}, "LDA": {"a_b_c_A": [5.207, 5.011, 5.043]}, "gap_eV": {"r²SCAN+rVV10": 3.9, "r²SCAN": 3.97, "PBEsol": 3.5, "LDA": 3.47, "HSE06": 5.04}, "lowest_sites_found": [{"what": "anion vacancy", "bonded_sites": ["Ca", "Zr", "Zr"], "nearest_dopant_A": 2.0}]}, "monoclinic (P2₁/c)": {"search": "PET-MAD relaxed 91 starts, of which 91 kept this phase, and r²SCAN+rVV10 refined 10.", "r²SCAN+rVV10": {"a_b_c_A": [5.303, 5.135, 5.219], "angles_deg": [90.0, 90.0, 99.3], "volume_per_cation_site_A3": 35.06, "by_element": {"Ca": {"coordination": 5.9, "bond_A": 2.272, "bader_charge_e": 1.57}, "Zr": {"coordination": 6.6, "bond_A": 2.137, "bader_charge_e": 2.68}, "Hf": {"coordination": 6.7, "bond_A": 2.13, "bader_charge_e": 2.72}, "O": {"coordination": 3.4, "bond_A": 2.139, "bader_charge_e": -1.35}}}, "r²SCAN": {"a_b_c_A": [5.332, 5.156, 5.218], "angles_deg": [90.0, 90.0, 99.5]}, "PBEsol": {"a_b_c_A": [5.304, 5.134, 5.203], "angles_deg": [90.0, 90.0, 99.7]}, "LDA": {"a_b_c_A": [5.248, 5.088, 5.174], "angles_deg": [90.0, 90.0, 99.6]}, "gap_eV": {"r²SCAN+rVV10": 4.07, "r²SCAN": 4.13, "PBEsol": 3.63, "LDA": 3.59, "HSE06": 5.18}, "last_filled_and_first_empty_levels'_shifts_from_the_polar_phase_eV": {"HSE06": [0.01, 0.16]}, "lowest_sites_found": [{"what": "anion vacancy", "bonded_sites": ["Ca", "Zr", "Zr"], "nearest_dopant_A": 2.1}]}, "antipolar orthorhombic (Pbca)": {"search": "PET-MAD relaxed 91 starts, of which 91 kept this phase, and r²SCAN+rVV10 refined 6.", "r²SCAN+rVV10": {"a_b_c_A": [5.256, 5.027, 5.097], "volume_per_cation_site_A3": 33.66, "by_element": {"Ca": {"coordination": 6.0, "bond_A": 2.304, "bader_charge_e": 1.58}, "Zr": {"coordination": 6.7, "bond_A": 2.144, "bader_charge_e": 2.69}, "Hf": {"coordination": 6.9, "bond_A": 2.136, "bader_charge_e": 2.73}, "O": {"coordination": 3.4, "bond_A": 2.143, "bader_charge_e": -1.35}}}, "r²SCAN": {"a_b_c_A": [5.265, 5.041, 5.111]}, "PBEsol": {"a_b_c_A": [5.246, 5.019, 5.087]}, "LDA": {"a_b_c_A": [5.206, 4.982, 5.045]}, "gap_eV": {"r²SCAN+rVV10": 4.09, "r²SCAN": 4.17, "PBEsol": 3.67, "LDA": 3.62, "HSE06": 5.23}, "last_filled_and_first_empty_levels'_shifts_from_the_polar_phase_eV": {"HSE06": [-0.11, 0.08]}, "lowest_sites_found": [{"what": "anion vacancy", "bonded_sites": ["Ca", "Zr", "Zr"], "nearest_dopant_A": 2.0}]}, "tetragonal (P4₂/nmc)": {"search": "PET-MAD relaxed 91 starts, of which 91 kept this phase, and r²SCAN+rVV10 refined 18.", "r²SCAN+rVV10": {"a_b_c_A": [5.184, 5.083, 5.084], "volume_per_cation_site_A3": 33.5, "by_element": {"Ca": {"coordination": 6.7, "bond_A": 2.322, "bader_charge_e": 1.58}, "Zr": {"coordination": 6.7, "bond_A": 2.155, "bader_charge_e": 2.69}, "Hf": {"coordination": 6.6, "bond_A": 2.136, "bader_charge_e": 2.73}, "O": {"coordination": 3.4, "bond_A": 2.154, "bader_charge_e": -1.36}}, "rms_shift_from_the_pure_phase_A": 0.12, "share_of_Hf_and_Zr_with_eight_bonds_of_those_that_vacancies_allow": 1.0}, "r²SCAN": {"a_b_c_A": [5.209, 5.095, 5.096]}, "PBEsol": {"a_b_c_A": [5.166, 5.073, 5.074]}, "LDA": {"a_b_c_A": [5.101, 5.033, 5.034]}, "gap_eV": {"r²SCAN+rVV10": 4.4, "r²SCAN": 4.44, "PBEsol": 3.95, "LDA": 3.91, "HSE06": 5.55}, "last_filled_and_first_empty_levels'_shifts_from_the_polar_phase_eV": {"HSE06": [-0.07, 0.44]}, "lowest_sites_found": [{"what": "anion vacancy", "bonded_sites": ["Ca", "Hf", "Zr", "Zr"], "nearest_dopant_A": 2.1}]}, "non-polar orthorhombic (Pbcn)": {"search": "PET-MAD relaxed 139 starts, of which 90 kept this phase, and r²SCAN+rVV10 refined 13.", "not_found": "In r²SCAN+rVV10 it relaxed to a structure nearer to the tetragonal phase. It ended 0.11 Å rms from the pure tetragonal phase, with 0 atoms over 0.7 Å from its sites, and 5% of the way to the polar phase. That end lies at +25.2 meV per formula unit from the polar phase."}}, "r²SCAN+rVV10_structure_of_the_polar_phase": {"cell_A": [[10.527, 0.0, 0.0], [0.0, 10.11, 0.0], [0.0, 0.0, 10.187]], "fractional_positions": {"Ca": "0.0121 0.0087 0.0052", "Zr": "0.0170 0.0091 0.4982; 0.9861 0.2409 0.2471; 0.0147 0.5124 0.0022; 0.0177 0.5046 0.4970; 0.9862 0.7414 0.2535; 0.9909 0.7341 0.7329; 0.2335 0.0096 0.2505; 0.2326 0.0097 0.7513; 0.2629 0.2400 0.9982; 0.2661 0.2404 0.4997; 0.2360 0.5095 0.2484; 0.2355 0.5062 0.7519; 0.2666 0.7444 0.9988; 0.5167 0.0114 0.9983; 0.5171 0.0104 0.4990; 0.5161 0.5075 0.5019; 0.4832 0.7420 0.2514; 0.4852 0.7427 0.7496; 0.7370 0.0139 0.2453; 0.7673 0.2415 0.4998; 0.7350 0.5051 0.2533; 0.7353 0.5076 0.7547; 0.7475 0.7388 0.0113; 0.7638 0.7433 0.5021", "Hf": "0.9854 0.2403 0.7509; 0.2694 0.7430 0.5006; 0.4830 0.2417 0.2493; 0.4843 0.2407 0.7496; 0.5117 0.5045 0.0019; 0.7370 0.0124 0.7468; 0.7668 0.2423 0.9992", "O": "0.1368 0.1493 0.1298; 0.1174 0.1456 0.3765; 0.1330 0.1436 0.6237; 0.1242 0.1569 0.8697; 0.0659 0.4143 0.1803; 0.1850 0.4091 0.4289; 0.0686 0.4092 0.6788; 0.1848 0.4158 0.9348; 0.1338 0.6483 0.1244; 0.1186 0.6444 0.3763; 0.1368 0.6435 0.6224; 0.1108 0.6460 0.8729; 0.0720 0.9079 0.2010; 0.1878 0.9123 0.4390; 0.0641 0.9109 0.6836; 0.1822 0.9014 0.9212; 0.3861 0.1061 0.1240; 0.3683 0.1072 0.3749; 0.3858 0.1073 0.6251; 0.3689 0.1047 0.8745; 0.3185 0.3413 0.1808; 0.4353 0.3405 0.4295; 0.3192 0.3409 0.6800; 0.4334 0.3403 0.9269; 0.3846 0.6053 0.1261; 0.3663 0.6073 0.3761; 0.3853 0.6067 0.6256; 0.3645 0.6072 0.8762; 0.3214 0.8427 0.1779; 0.4346 0.8418 0.4291; 0.3187 0.8408 0.6786; 0.4390 0.8414 0.9294; 0.6316 0.1474 0.1231; 0.6175 0.1449 0.3724; 0.6342 0.1459 0.6243; 0.6165 0.1450 0.8737; 0.5659 0.4081 0.1800; 0.6840 0.4094 0.4311; 0.5695 0.4097 0.6833; 0.6844 0.4143 0.9340; 0.6293 0.6398 0.1312; 0.6151 0.6448 0.3796; 0.6369 0.6435 0.6305; 0.6098 0.6413 0.8802; 0.5764 0.9035 0.1713; 0.6853 0.9097 0.4254; 0.5709 0.9098 0.6779; 0.6988 0.9114 0.9255; 0.8753 0.1174 0.1284; 0.8684 0.1050 0.3754; 0.8849 0.1072 0.6240; 0.8616 0.1162 0.8689; 0.8186 0.3464 0.1756; 0.9331 0.3407 0.4265; 0.8180 0.3431 0.6778; 0.9294 0.3521 0.9224; 0.8797 0.6088 0.1254; 0.8650 0.6073 0.3766; 0.8852 0.6020 0.6247; 0.8664 0.6429 0.8779; 0.8293 0.8504 0.1629; 0.9343 0.8370 0.4354; 0.8220 0.8432 0.6827"}}, "run_times": ["one phase's search with PET-MAD, and its r²SCAN+rVV10 relaxations in our DFT code, 10 runs (95 atoms): 351 to 2,656 s each on 8 vCPUs (AMD EPYC 9755, Intel Xeon).", "tighter r²SCAN+rVV10 relaxations of the phases in our DFT code, 4 runs (95 atoms): 64 to 92 s each on 8 vCPUs (AMD EPYC 9755).", "r²SCAN+rVV10 single points in our DFT code, with a search for lower electronic states and Bader charges (95 atoms): 2,034 s on 8 vCPUs (AMD EPYC 9755).", "the phases, bands and saddle relaxed again in r²SCAN, in our DFT code, with steps from PET-MAD (95 atoms): 1,371 s on 8 vCPUs (AMD EPYC 9755).", "tighter r²SCAN relaxations of the phases in our DFT code (95 atoms): 225 s on 8 vCPUs (AMD EPYC 9755).", "r²SCAN single points in our DFT code, with a search for lower electronic states (95 atoms): 750 s on 8 vCPUs (AMD EPYC 9755).", "the phases, bands and saddle relaxed again in PBEsol, in our DFT code, with steps from PET-MAD (95 atoms): 962 s on 8 vCPUs (AMD EPYC 9755).", "tighter PBEsol relaxations of the phases in our DFT code (95 atoms): 182 s on 8 vCPUs (AMD EPYC 9755).", "PBEsol single points in our DFT code, with a search for lower electronic states (95 atoms): 197 s on 8 vCPUs (AMD EPYC 9755).", "the phases, bands and saddle relaxed again in LDA, in our DFT code, with steps from PET-MAD (95 atoms): 1,773 s on 8 vCPUs (AMD EPYC 9755).", "tighter LDA relaxations of the phases in our DFT code (95 atoms): 133 s on 8 vCPUs (AMD EPYC 9755).", "LDA single points in our DFT code, with a search for lower electronic states (95 atoms): 168 s on 8 vCPUs (AMD EPYC 9755).", "HSE06 single points in our DFT code, with a search for lower electronic states (95 atoms): 63 s on one H100."]}